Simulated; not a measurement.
{"formula": "BiMgF6", "space_group": "R-3", "property": "band gap", "method": {"name": "HSE06, without phonons or spin–orbit coupling, but for the values that name the coupling", "program": "dft", "known_error": "We have no test on such magnets, and in our tests on 44 magnetic insulators of 3d metals HSE06 missed the measured gap by 0.7 eV on average."}, "notes": ["Whether the gap is direct is judged in the zone of the magnetic cell, which is twice as large as the crystal's primitive cell and folds its bands.", "That is with the moments along c, and is only an estimate, since a magnet's band edges may be other states in the two methods.", "The remaining notes are on the crystal's structure and ground state.", "r²SCAN can choose the wrong magnetic order, or give one to a crystal that really has none."], "caution": "The crystal's structure or ground state is in some doubt; see the notes after the results.", "values": {"band_gap_eV": 1.33, "gap_type": "indirect", "least_direct_gap_eV": 1.58, "band_gap_with_spin_orbit_eV": 1.33, "sizes_of_the_largest_moments_within_atomic_spheres_μB": {"Bi": 0.16, "F": 0.12}}, "structure": {"cell": {"a": 5.236, "c": 14.4}, "sites": [["Bi", "3a", 0, 0, 0], ["Mg", "3b", 0, 0, 0.5], ["F", "18f", 0.0157, 0.3696, 0.247]], "relaxed_in": "r²SCAN", "starting_structure": "a calculated one from the Materials Project"}, "ground_state": {"method": "r²SCAN", "program": "dft", "energy_above_hull_meV_per_atom": 68, "band_gap_eV": 0.44, "band_gap_with_spin_orbit_eV": 0.44, "magnetic_order": "antiferromagnetic"}, "notes_on_the_results": {"notes": ["Spin–orbit coupling doesn't change the gap in r²SCAN on this structure, and so is taken not to change HSE06's.", "The coupling changes the ground state's gap by at most a third, and on average narrows its direct gaps by under a third of the least one, so the bands are taken not to be inverted by it.", "The remaining notes are on the crystal's structure and ground state.", "Learned potentials relaxed some other structures of this formula and put them higher, and DFT didn't calculate them, so one may still be lower.", "Each spin is spread over several atoms or lies between them. The spin density's absolute value adds up to 1.05 μB per formula unit, and the moments within atomic spheres, without their signs, to 0.82. The state that counts as parallel spins has a net moment of 1.00 μB per formula unit.", "By the formula's charges, its Bi has a partly filled s shell, so in the real crystal those ions may split into two valences, and have no moments. In our tests the lowest forms of BaBiO₃, SrBiO₃ and BiO₂ had two Bi sites and no moments."]}, "run_times": {"this_property": ["HSE06 single point with band energies (16 atoms, 32 k-points, bands at 1 k-point, spin-polarised): 51 s on 16 vCPUs (Intel Xeon)."]}}